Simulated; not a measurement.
{"formula": "ThRhAl", "space_group": "P-62m", "property": "relaxed structure and formation energy", "method": {"name": "r²SCAN", "program": "our DFT code", "known_error": "On alloys and other crystals with few anions or none in our tests, it missed measured formation enthalpies by 0.05 eV per atom and volumes by 1.5% on average. Its competing phases and elements may have used one too. Put on one zero, their energies agreed within 0.13 meV per atom in nine of ten, but about one magnetic run in fifty ended in another state."}, "notes": ["A learned potential took the relaxation's first steps, and DFT finished it. No distortion of lower symmetry was looked for, except any that an order of spins or orbitals brings, so the crystal may be unstable against one.", "The values with spin–orbit coupling rest on a further run, with no atom moved. All the others leave it out. In our tests on ThN and ThTe, the coupling raised the formation energy by 0.01 eV per atom in our DFT code, but by 0.06 and 0.03 in VASP.", "The hull is built from a list of measured and predicted phases of these elements, in the same method. Most of those were relaxed by a learned potential and then loosely by DFT, which in a few left the potential's cell as it was.", "In our tests the cohesive energies of 22 transition metals missed by 0.4 eV per atom on average, and a compound carries its elements' errors in proportion.", "In our tests the cohesive energies of Th to Cm missed by up to 1 eV per atom.", "The states at the Fermi level are averaged over about 0.1 eV.", "A label such as Rh1 counts that element's sites, in the structure's order.", "The formation energy is relative to fcc Th, fcc Rh and fcc Al.", "Thorium has no stable isotope, so this crystal is radioactive."], "structure": {"cell": {"a": 7.157, "c": 4.163}, "sites": [["Th", "3f", 0.4204, 0, 0], ["Rh", "1a", 0, 0, 0], ["Rh", "2d", "1/3", "2/3", 0.5], ["Al", "3g", 0.7732, 0, 0.5]], "relaxed_in": "r²SCAN", "before_relaxation": {"source": "a calculated one from the Materials Project", "space_group": "P-62m", "cell": {"a": 7.173, "c": 4.148}, "sites": [["Th", "3f", 0.42, 0, 0], ["Rh", "1a", 0, 0, 0], ["Rh", "2d", "1/3", "2/3", 0.5], ["Al", "3g", 0.7733, 0, 0.5]]}}, "values": {"formation_energy_eV_per_atom": -0.946, "energy_above_hull_meV_per_atom": 0, "cohesive_energy_eV_per_atom": 5.94, "band_gap_eV": 0.0, "states_at_fermi_level_per_eV_per_atom": 0.55, "unenhanced_sommerfeld_coefficient_mJ_per_K2_per_mol_of_atoms": 1.29, "density_g_per_cm3": 9.76, "volume_Å3_per_atom": 20.52, "magnetic_order": "none", "formation_energy_with_spin_orbit_eV_per_atom": -0.963, "band_gap_with_spin_orbit_eV": 0.0, "states_at_fermi_level_with_spin_orbit_per_eV_per_atom": 0.54, "dimensions_of_bonding": 3, "is_polar": false, "nearest_neighbours_Å": {"Rh–Al": 2.64, "Th–Rh": 2.99}, "neighbours": {"Th": "5 Rh (4 at 2.99 and 1 at 3.01 Å), 6 Al (2 at 3.27 and 4 at 3.34 Å) and 4 Th at 3.71 Å", "Rh1": "6 Al at 2.64 Å and 3 Th at 3.01 Å", "Rh2": "3 Al at 2.84 Å and 6 Th at 2.99 Å", "Al": "4 Rh (2 at 2.64 and 2 at 2.84 Å), 2 Al at 2.81 Å and 6 Th (2 at 3.27 and 4 at 3.34 Å)"}, "lowest_mixture_of_other_formulas": [{"formula": "ThRh", "space_group": "Cmcm", "share_of_atoms": 0.485, "formation_energy_eV_per_atom": -0.998, "structure_is_from": "the Materials Project"}, {"formula": "Th2Rh3Al9", "space_group": "Cmcm", "share_of_atoms": 0.424, "formation_energy_eV_per_atom": -0.834, "structure_is_by_analogy": true}, {"formula": "ThAl2", "space_group": "P6/mmm", "share_of_atoms": 0.091, "formation_energy_eV_per_atom": -0.5, "structure_is_from": "the Materials Project"}], "energy_above_that_mixture_meV_per_atom": -63}, "notes_on_the_results": {"notes": ["Another structure of this formula, one built by analogy with a form of CeRhAl, in space group Pnma, lies 10 meV per atom above the crystal.", "The relaxed crystal is itself among the listed phases, one from the Materials Project, and the Materials Project or the COD lists a sample in its space group.", "No lower state came from starting with parallel or opposed spins."]}, "run_times": {"relaxation_and_ground_state": ["Our DFT code, r²SCAN single point, 11 runs: from 9 s (9 atoms, 225 k-points, light settings) to 45 s (18 atoms, 5×5×5 k-mesh, spin-polarised, light settings) on 4 vCPUs, summing to 3.4 min.", "Our DFT code, r²SCAN single point, 3 runs (18 atoms, spin-polarised, light settings): from 29 s (180 k-points) to 31 s (162 k-points) on 16 vCPUs (AMD EPYC), summing to 91 s.", "Our DFT code, r²SCAN relaxation (9 atoms, 225 k-points, 7 steps): 13 s on 16 vCPUs (Intel Xeon).", "Our DFT code, r²SCAN single point with band energies (9 atoms, 360 k-points, bands at 120 k-points): 22 s on 4 vCPUs (AMD EPYC 9R45).", "Our DFT code, r²SCAN single point with density of states (9 atoms, 112 k-points, 896-point k-mesh for the density of states): 15 s on 4 vCPUs (Intel Xeon 6975P-C).", "Our DFT code, r²SCAN+SOC single point with density of states (9 atoms, 112 k-points, 896-point k-mesh for the density of states): 1.9 min on 4 vCPUs (Intel Xeon Platinum 8259CL).", "Together these used 51 vCPU-minutes."]}}